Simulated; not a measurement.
{"property": "formation energy and charge levels of a defect in a 2D semiconductor or insulator", "host": "monolayer PtS₂ (1T)", "formula": "PtS2", "defect": "an adatom of Ru", "symbol": "Ru_ad", "series": ["Adatoms on monolayer PtS₂, with what is put in changing", "Monolayers with Ru as an adatom, with the host changing"], "method": "Plane-wave PAW DFT in our DFT code, on a free-standing monolayer that repeats only in its plane, with no symmetry and no vibrations. r²SCAN+rVV10 made 119 rough relaxations in a cell of 36 sites at one k-point, from different sites, remade bonds, random moves and net spins, and from the lowest neutral shapes among 120 relaxations in a learned potential. The search had no starts from the learned potential PET-MAD. In 3,051 other cases its starts gave a neutral form over 0.1 eV (4% of a typical gap) below the other first starts' in 1.0%, and such a form of another defect in 2.4%. That test covered only neutral states. r²SCAN+rVV10 relaxed the lowest few at each charge in the main cell of 75 sites at Γ, and HSE06, which has no dispersion here, relaxed the lowest few of those, and each charge's shape at the next. r²SCAN+rVV10 also tried HSE06's lowest. rev-vdW-DF2 relaxed only r²SCAN+rVV10's lowest, or failing that HSE06's. Each of these three functionals has its own lattice, which is held. Forces were brought under 0.025 eV/Å. The charges from −2 to +2 were tried. The screened hybrid is a single point on HSE06's structure. It is r²SCAN with a share of exact exchange that follows the sheet's calculated screening, from 7% at short range to 100% at long range. Spin–orbit coupling is only in the values that name it, which are single points with any moment along the normal. Each listed charge's lowest state in the main cell was tested by our DFT code's search for lower electronic states. A charged cell is corrected to a lone defect by our own form of the dielectric-slab correction (after Komsa and others, Phys. Rev. X 4, 031044), with r²SCAN+rVV10's static polarisabilities and the far atoms' potentials.", "lab_check_and_known_error": "This kind missed its lab check for levels, sites and ionisation energies, and passed it for the type of doping. The levels were measured by tunnelling in Mo and W dichalcogenides on substrates, while these sheets are free, and are themselves uncertain by 0.1 to 0.35 eV. With spin–orbit shifts added, HSE06's one-electron levels missed 21 measured depths by 0.30 eV on average (14% of the gap, against a mark of 10%), mostly by being shallower, and ordered 87% of clearly different pairs rightly. Its charge transition levels missed 12 by 0.29 eV (15%), the screened hybrid's by 0.27 (14%), and both ordered only 55% rightly. HSE06 had the measured type of doping in 24 of 26 cases, and the site, shape or spin in 10 of 14, some of them measured on thicker crystals, and two hosts' ionisation energies missed by 3% on average. Before doubtful measurements were set aside those were 25 of 29, 10 of 15 and, for three hosts, 6%. No formation energy was checked against a measurement. In r²SCAN+rVV10, and mostly in Mo and W dichalcogenides, a cell about twice as large moved formation energies and levels by 0.02 eV on average (under 1% of the mean energy or gap), though a shallow carrier's can move by 0.2. In that functional VASP repeated 49 formation energies to 0.02 eV on average (0.7% of their mean size), and 99 levels to under 0.01 eV (0.3% of the gap). In 59 cases from across this kind, a search with three times the starts found an HSE06 state that was over 0.1 eV lower (4% of a typical gap) at 10 of 195 charges, by up to 0.85 eV, though at none in a Mo or W dichalcogenide.", "definitions": "A defect counts as named while its guests stay near their sites and no other atom leaves its own by most of a bond. Other defects of the same atoms, such as swaps, weren't searched in full. Charge transition levels are thermodynamic, between the lowest shapes and spins found at each charge, and include the weakly screened energy of charging a sheet in vacuum. Of the band gaps, only the screened hybrid's and G₀W₀'s have that energy too, so a level just beyond another method's edge (a negative depth) can be inside a free sheet's gap. The screened hybrid's depths can be a few tenths of an eV too large, as its gap is mostly wider than G₀W₀'s and lacks spin–orbit coupling. A substrate or a dielectric would narrow the gap, and make donors and acceptors shallower. A carrier spreads over the cell if its mean weight on the outer half of the atoms is over 60% of that on all. A charge that is only such a carrier isn't counted, and a method that doesn't hold a charge has no value for its levels. A defect that is positive at mid-gap acts as a donor, and one that is negative as an acceptor, while a neutral one may still be a deep trap. There two charges are given where a level lies within 0.1 eV, and a neutral defect's spread carrier counts as given up. The screening length is 2π times the in-plane polarisability. One-electron levels are Kohn–Sham eigenvalues above that method's valence band, aligned by the far atoms with no charge correction. They're among the ten bands on either side of the last filled one, less those that spread over the cell. Without spin or spin–orbit coupling each holds two electrons. HSE06's solid reservoirs have r²SCAN+rVV10's cells, which are scaled to its own minimum unless they hold layers, chains or molecules. In a limit that is rich in one of the host's elements, the monolayer sets the other's, and no further compound is considered. A method in which the monolayer is unstable against its elements has no such limits. Heights count from the bent sheet, and nearest atoms are in Å from the defect's middle, with z along the normal. Moments are Hirshfeld's. A small v is a vacancy.", "notes": ["HSE06 suits metals poorly, so its formation energies that rest on metallic Pt are less sure, though the levels don't rest on that. In HSE06, r²SCAN+rVV10 and rev-vdW-DF2 that metal has a cohesion of about 4.9, 6.1 and 5.9 eV an atom.", "HSE06 suits metals poorly, so its formation energies that rest on metallic Ru are less sure, though the levels don't rest on that. In HSE06, r²SCAN+rVV10 and rev-vdW-DF2 that metal has a cohesion of about 5.3, 6.7 and 7.2 eV an atom.", "In HSE06 and r²SCAN+rVV10 neutral Ru_ad is metastable, since the same atoms are lower as another defect, which is described at the end. No barrier between them was calculated, and no other neutral value is of that form.", "Ru_ad(0) is counted, in r²SCAN+rVV10 and the runs that start from it, with another shape. There: One S lies 0.92 Å outwards and 0.78 Å sideways from a site of S, with 1 Ru at 2.11 Å and 1 Pt at 2.39 Å. From it, that site's other neighbours are 2 Pt at 3.42 Å. One Ru lies 0.53 Å outwards and 1.28 Å sideways from a site of S, with 3 S at 2.11 and 2.60 (×2) Å and 3 Pt at 2.54 (×2) and 3.37 Å. The sheet bends by 0.1 Å across the cell.", "Ru_ad(-1) is counted, in r²SCAN+rVV10 and the runs that start from it, with another shape. There: One S lies 0.91 Å outwards and 0.67 Å sideways from a site of S, with 1 Ru at 2.09 Å and 1 Pt at 2.41 Å. From it, that site's other neighbours are 2 Pt at 3.39 Å. One Ru lies 0.51 Å outwards and 1.37 Å sideways from a site of S, with 3 S at 2.09 and 2.48 (×2) Å and 3 Pt at 2.58 (×2) and 3.23 Å.", "Ru_ad(-2) is counted, in r²SCAN+rVV10 and the runs that start from it, with a net spin of 0 μB and another shape. There: One S lies 0.91 Å outwards and 0.56 Å sideways from a site of S, with 1 Ru at 2.13 Å and 1 Pt at 2.45 Å. From it, that site's other neighbours are 2 Pt at 3.37 Å. One Ru lies 0.49 Å beyond the sheet's outer plane of atoms, in a hollow, with 3 S at 2.13 and 2.35 (×2) Å and 3 Pt at 2.60 (×2) and 3.05 Å.", "Ru_ad(-2) fits the model of its charge poorly, so its correction is less sure.", "In HSE06 the level to the charge +2 lies well inside the valence band, and isn't listed."], "host_values": {"lattice_constants_Å": {"HSE06": [3.525], "r²SCAN+rVV10": [3.524], "rev-vdW-DF2": [3.551]}, "bonds_in_HSE06_Å": {"Pt–S": [2.38]}, "band_gap_eV": {"HSE06": 2.69, "screened hybrid": 3.16, "r²SCAN+rVV10": 2.06, "rev-vdW-DF2": 1.76, "r²SCAN+rVV10 with spin–orbit coupling": 2.02, "G₀W₀ from r²SCAN, on HSE06's structure": 3.03}, "valence_band_from_the_vacuum_eV": {"HSE06": -7.02, "screened hybrid": -7.26, "r²SCAN+rVV10": -6.68, "rev-vdW-DF2": -6.56, "r²SCAN+rVV10 with spin–orbit coupling": -6.6}, "static_screening_length_in_r²SCAN+rVV10_Å": 37.1, "carriers_trapped_by_the_perfect_sheet": {"about": "In the same cells and methods, the sheet with no defect was searched for a pair of holes or of electrons that traps itself, from joined atoms and broken bonds, and in HSE06 for a single carrier, from a few distortions. A positive depth means that they are lower trapped than in the band, and a negative one that the state is metastable. No barrier to trapping was calculated, and none of this was checked against a measurement.", "states": [{"carriers": "an electron", "structure_in_HSE06": "No bond is made or broken. The largest moment is 0.37 μB, on Pt.", "transition": "(0/-1)", "below_the_conduction_band_eV": {"HSE06": -0.29, "screened hybrid": 0.0}}, {"carriers": "a hole", "structure_in_HSE06": "No bond is made or broken. The largest moment is 0.27 μB, on S.", "transition": "(+1/0)", "above_the_valence_band_eV": {"HSE06": -0.38}}]}, "formation_energy_eV_per_formula_unit": {"HSE06": -1.43, "r²SCAN+rVV10": -1.1, "rev-vdW-DF2": -0.99}}, "formation_energy_when_neutral_eV": {"caution": "Some of these results are doubtful; see the notes after them.", "from hcp Ru": {"HSE06": 3.02, "r²SCAN+rVV10": 3.38, "rev-vdW-DF2": 3.5}, "notes_on_the_results": {"caution": ["At the charge 0, r²SCAN+rVV10 has another shape or spin than HSE06, and rev-vdW-DF2 starts from that. At the charge 0 the same atoms were 0.4 eV lower as another defect, in HSE06, which isn't counted."]}}, "energy_released_as_the_free_neutral_atom_joins_the_sheet_eV": {"HSE06": 2.26, "r²SCAN+rVV10": 3.29, "rev-vdW-DF2": 3.66}, "charge_with_the_Fermi_level_at_mid_gap": {"HSE06": "+1", "screened hybrid": "+1 or 0", "r²SCAN+rVV10": "0", "rev-vdW-DF2": "0"}, "charges_stable_within_the_gap": {"HSE06": [1, 0, -1], "screened hybrid": [1, 0, -1]}, "charge_transition_levels": [{"transition": "(+1/0)", "caution": "Some of these results are doubtful; see the notes after them.", "from_the_vacuum_eV": {"HSE06": -5.53, "screened hybrid": -5.68, "r²SCAN+rVV10": -5.83, "rev-vdW-DF2": -6.01, "r²SCAN+rVV10 with spin–orbit coupling": -5.82}, "above_the_valence_band_eV": {"HSE06": 1.49, "screened hybrid": 1.59, "r²SCAN+rVV10": 0.85, "rev-vdW-DF2": 0.55, "r²SCAN+rVV10 with spin–orbit coupling": 0.77}, "below_the_conduction_band_eV": {"HSE06": 1.2, "screened hybrid": 1.57, "r²SCAN+rVV10": 1.21, "rev-vdW-DF2": 1.21, "r²SCAN+rVV10 with spin–orbit coupling": 1.24}, "notes_on_the_results": {"caution": ["At the charge 0, r²SCAN+rVV10 has another shape or spin than HSE06, and rev-vdW-DF2 starts from that. At the charge 0 the same atoms were 0.4 eV lower as another defect, in HSE06, which isn't counted."]}}, {"transition": "(0/-1)", "caution": "Some of these results are doubtful; see the notes after them.", "from_the_vacuum_eV": {"HSE06": -4.73, "screened hybrid": -4.87, "r²SCAN+rVV10": -4.85, "rev-vdW-DF2": -5.14, "r²SCAN+rVV10 with spin–orbit coupling": -4.84}, "above_the_valence_band_eV": {"HSE06": 2.29, "screened hybrid": 2.4, "r²SCAN+rVV10": 1.83, "rev-vdW-DF2": 1.42, "r²SCAN+rVV10 with spin–orbit coupling": 1.76}, "below_the_conduction_band_eV": {"HSE06": 0.4, "screened hybrid": 0.76, "r²SCAN+rVV10": 0.23, "rev-vdW-DF2": 0.34, "r²SCAN+rVV10 with spin–orbit coupling": 0.26}, "notes_on_the_results": {"caution": ["At the charge 0, r²SCAN+rVV10 has another shape or spin than HSE06, and rev-vdW-DF2 starts from that. At the charge -1, r²SCAN+rVV10 has another shape or spin than HSE06, and rev-vdW-DF2 starts from that. At the charge 0 the same atoms were 0.4 eV lower as another defect, in HSE06, which isn't counted. At the charge -1 the same atoms were 0.6 eV lower as another defect, in HSE06, which isn't counted."]}}, {"transition": "(-1/-2)", "caution": "Some of these results are doubtful; see the notes after them.", "from_the_vacuum_eV": {"HSE06": -3.91, "screened hybrid": -3.93, "r²SCAN+rVV10": -3.82, "rev-vdW-DF2": -3.96, "r²SCAN+rVV10 with spin–orbit coupling": -3.8}, "above_the_valence_band_eV": {"HSE06": 3.11, "screened hybrid": 3.33, "r²SCAN+rVV10": 2.86, "rev-vdW-DF2": 2.6, "r²SCAN+rVV10 with spin–orbit coupling": 2.8}, "below_the_conduction_band_eV": {"HSE06": -0.42, "screened hybrid": -0.17, "r²SCAN+rVV10": -0.8, "rev-vdW-DF2": -0.84, "r²SCAN+rVV10 with spin–orbit coupling": -0.78}, "notes_on_the_results": {"caution": ["In HSE06 and the screened hybrid the perfect sheet's own level for trapped electrons is deeper than this one or within 0.2 eV of it, so in this step the defect holds them little better, if at all. At the charge -1, r²SCAN+rVV10 has another shape or spin than HSE06, and rev-vdW-DF2 starts from that. At the charge -2, r²SCAN+rVV10 has another shape or spin than HSE06, and rev-vdW-DF2 starts from that. At the charge -1 the same atoms were 0.6 eV lower as another defect, in HSE06, which isn't counted."]}}], "agreement_of_the_methods": "HSE06, r²SCAN+rVV10 and rev-vdW-DF2 agree on the sign of the formation energy from the elements, and span 0.48 eV, or 14% of the largest. HSE06, screened hybrid, r²SCAN+rVV10 and rev-vdW-DF2 disagree on its charge at mid-gap, though a level lies close to there. From the vacuum, the 4 functionals' (+1/0) levels span 0.48 eV, or 18% of HSE06's gap. From the vacuum, the 4 functionals' (0/-1) levels span 0.41 eV, or 15% of HSE06's gap. From the vacuum, the 4 functionals' (-1/-2) levels span 0.14 eV, or 5% of HSE06's gap.", "states": [{"charge": 1, "method": "HSE06", "net_spin_μB": 3, "structure": "One Ru lies 1.40 Å beyond the sheet's outer plane of atoms, in line with a site of Pt along the normal, with 3 S at 2.41 Å and 1 Pt at 2.78 Å.", "largest_moments_μB": ["Ru 2.46", "S 0.07", "S 0.07", "S 0.07"], "Bader_charges_e": ["Ru +0.65"], "one_electron_levels_in_the_gap_eV": {"HSE06": ["0.24 (×2): up, filled, 56% on S, 31% on Ru, 13% on Pt", "2.42: up, empty, 53% on S, 38% on Pt, 9% on Ru", "0.14 (×2): down, filled, 50% on Ru, 37% on S, 13% on Pt", "2.39 (×2): down, empty, 50% on S, 31% on Pt, 20% on Ru", "2.51: down, empty, 55% on S, 37% on Pt, 7% on Ru", "2.68: down, empty, 50% on S, 33% on Pt, 17% on Ru"], "r²SCAN+rVV10 with spin–orbit coupling": ["0.09: filled", "0.18: filled", "0.22: filled", "0.31: filled", "1.47 (×2): empty", "1.59: empty", "1.73: empty", "1.88: empty", "1.95 (×2): empty", "1.99 (×2): empty"]}, "charge_correction_eV": 0.94, "nearest_atoms": ["Ru 0.00 0.00 2.59", "S 0.00 1.96 1.18", "S -1.70 -0.98 1.18", "S 1.70 -0.98 1.18", "Pt 0.00 0.00 -0.20"], "next_states_found": [{"higher_by_eV": {"HSE06": 0.58}, "net_spin_μB": 1, "structure": "One Ru lies 1.12 Å beyond the sheet's outer plane of atoms, in line with a site of Pt along the normal, with 3 S at 2.21 and 2.37 (×2) Å and 1 Pt at 2.65 Å. Of the host's atoms, these have drawn apart: Pt–S from 2.38 to 3.03 Å."}]}, {"charge": 0, "method": "HSE06", "net_spin_μB": 2, "structure": "One Ru lies 1.14 Å beyond the sheet's outer plane of atoms, in line with a site of Pt along the normal, with 3 S at 2.28 and 2.40 (×2) Å and 1 Pt at 2.65 Å. Of the host's atoms, these have drawn apart: Pt–S from 2.38 to 3.08 Å.", "largest_moments_μB": ["Ru 2.11", "Pt -0.24", "S -0.22"], "Bader_charges_e": ["Ru +0.54"], "one_electron_levels_in_the_gap_eV": {"HSE06": ["0.03: up, filled, 64% on S, 21% on Pt, 15% on Ru", "0.09: up, filled, 55% on S, 33% on Pt, 12% on Ru", "0.12: up, filled, 50% on S, 34% on Ru, 16% on Pt", "0.65: up, filled, 52% on S, 32% on Ru, 16% on Pt", "1.00: up, filled, 51% on S, 34% on Ru, 15% on Pt", "2.43: up, empty, 52% on S, 38% on Pt, 10% on Ru", "2.61: up, empty, 55% on S, 38% on Pt, 8% on Ru", "0.01: down, filled, 72% on S, 27% on Pt", "0.47: down, filled, 59% on Ru, 29% on S, 12% on Pt", "0.55: down, filled, 51% on Ru, 33% on S, 16% on Pt", "0.83: down, filled, 57% on S, 31% on Pt, 12% on Ru", "2.52 (×2): down, empty, 50% on S, 34% on Pt, 16% on Ru"], "r²SCAN+rVV10 with spin–orbit coupling": ["0.09 (×2): filled", "0.24: filled", "0.33: filled", "0.38: filled", "0.63: filled", "0.87: filled", "1.59: empty", "1.70: empty", "1.74: empty", "1.81: empty", "1.84: empty", "1.93: empty", "2.00: empty"]}, "nearest_atoms": ["Ru 0.00 0.00 2.32", "S 1.85 -1.07 1.53", "S -0.23 2.04 1.09", "S -1.88 -0.83 1.09", "Pt -0.28 0.16 -0.31"], "next_states_found": [{"higher_by_eV": {"HSE06": 0.07}, "net_spin_μB": 2, "structure": "One S lies 0.92 Å outwards and 0.83 Å sideways from a site of S, with 1 Ru at 2.11 Å and 1 Pt at 2.37 Å. From it, that site's other neighbours are 2 Pt at 3.42 Å. One Ru lies 0.59 Å outwards and 1.25 Å sideways from a site of S, with 3 S at 2.11 and 2.65 (×2) Å and 2 Pt at 2.55 Å. The sheet bends by 0.2 Å across the cell."}, {"higher_by_eV": {"HSE06": 0.12}, "net_spin_μB": 0, "structure": "One S lies 0.88 Å outwards and 0.75 Å sideways from a site of S, with 1 Ru at 2.04 Å and 1 Pt at 2.35 Å. From it, that site's other neighbours are 2 Pt at 3.37 Å. One Ru lies 0.58 Å outwards and 1.26 Å sideways from a site of S, with 3 S at 2.04 and 2.56 (×2) Å and 2 Pt at 2.57 Å."}]}, {"charge": -1, "method": "HSE06", "net_spin_μB": 1, "structure": "One S lies 0.91 Å outwards and 0.80 Å sideways from a site of S, with 1 Ru at 2.07 Å and 1 Pt at 2.36 Å. From it, that site's other neighbours are 2 Pt at 3.35 and 3.44 Å. One Ru lies 0.63 Å outwards and 1.25 Å sideways from a site of S, with 3 S at 2.07, 2.32 and 2.59 Å and 2 Pt at 2.55 and 2.63 Å. Of the host's atoms, these have drawn apart: Pt–S from 2.38 to 2.93 Å. The sheet bends by 0.2 Å across the cell.", "largest_moments_μB": ["Pt 0.41", "S 0.34"], "Bader_charges_e": ["S -0.31", "Ru +0.51"], "one_electron_levels_in_the_gap_eV": {"HSE06": ["0.02: up, filled, 73% on S, 27% on Pt", "0.10: up, filled, 74% on S, 22% on Pt, 5% on Ru", "0.28: up, filled, 47% on S, 29% on Ru, 24% on Pt", "0.45: up, filled, 41% on Ru, 41% on S, 18% on Pt", "0.58: up, filled, 45% on Ru, 40% on S, 15% on Pt", "0.74: up, filled, 49% on S, 30% on Ru, 21% on Pt", "2.40: up, empty, 53% on S, 30% on Pt, 18% on Ru", "0.11: down, filled, 72% on S, 22% on Pt, 5% on Ru", "0.29: down, filled, 48% on S, 29% on Ru, 24% on Pt", "0.47: down, filled, 42% on Ru, 40% on S, 18% on Pt", "0.58: down, filled, 46% on Ru, 40% on S, 15% on Pt", "0.77: down, filled, 49% on S, 30% on Ru, 21% on Pt", "2.42: down, empty, 53% on S, 31% on Pt, 16% on Ru"], "r²SCAN+rVV10 with spin–orbit coupling": ["0.07 (×2): filled", "0.15 (×2): filled", "0.34: filled", "0.40: filled", "0.53: filled", "0.57: filled", "0.75: filled", "0.86: filled", "1.00: filled", "1.10: filled", "1.29: filled", "1.76: empty", "1.85: empty"]}, "charge_correction_eV": 0.78, "nearest_atoms": ["S 0.06 -0.95 2.31", "Ru -0.09 1.10 2.01", "Pt 0.04 -2.27 0.35", "S 1.45 2.78 1.58", "Pt 1.79 0.95 0.16", "Pt -1.79 0.95 0.12", "S -1.77 2.95 1.35", "S -1.64 -1.15 -0.89", "S 1.70 -1.15 -0.89", "S 0.01 1.87 -1.06", "S 1.86 -3.34 1.41", "S -1.81 -3.33 1.41", "Pt -0.01 3.94 0.10", "S 3.57 -0.10 1.36", "S -3.55 -0.11 1.34"], "next_states_found": [{"higher_by_eV": {"HSE06": 0.04}, "net_spin_μB": 1, "structure": "One S lies 0.93 Å outwards and 0.82 Å sideways from a site of S, with 1 Ru at 2.08 Å and 1 Pt at 2.37 Å. From it, that site's other neighbours are 2 Pt at 3.43 Å. One Ru lies 0.59 Å outwards and 1.22 Å sideways from a site of S, with 3 S at 2.08 and 2.66 (×2) Å and 2 Pt at 2.56 Å."}, {"higher_by_eV": {"HSE06": 0.17}, "net_spin_μB": 3, "structure": "One Ru lies 1.06 Å beyond the sheet's outer plane of atoms, in line with a site of Pt along the normal, with 3 S at 2.31 and 2.36 (×2) Å and 1 Pt at 2.68 Å. Of the host's atoms, these have drawn apart: Pt–S from 2.38 to 3.23 Å. The sheet bends by 0.2 Å across the cell."}]}, {"charge": -2, "method": "HSE06", "net_spin_μB": 2, "structure": "One S lies 0.94 Å outwards and 0.83 Å sideways from a site of S, with 1 Ru at 2.09 Å and 1 Pt at 2.38 Å. From it, that site's other neighbours are 2 Pt at 3.42 Å. One Ru lies 0.66 Å outwards and 1.24 Å sideways from a site of S, with 3 S at 2.09 and 2.34 (×2) Å and 2 Pt at 2.60 Å. Of the host's atoms, these have drawn apart: Pt–S from 2.38 to 2.86 Å and Pt–S from 2.38 to 2.87 Å. The sheet bends by 0.2 Å across the cell.", "largest_moments_μB": ["Pt 0.41", "Pt 0.41", "S 0.33", "S 0.32", "Ru 0.06", "S 0.06"], "Bader_charges_e": ["S -0.41", "Ru +0.51"], "one_electron_levels_in_the_gap_eV": {"HSE06": ["0.06: up, filled, 69% on S, 28% on Pt", "0.18: up, filled, 76% on S, 22% on Pt", "0.39: up, filled, 43% on S, 30% on Ru, 26% on Pt", "0.54: up, filled, 45% on S, 33% on Ru, 22% on Pt", "0.70: up, filled, 47% on Ru, 37% on S, 15% on Pt", "0.88: up, filled, 47% on S, 32% on Ru, 21% on Pt", "0.01: down, filled, 64% on S, 30% on Pt, 6% on Ru", "0.08 (×2): down, filled, 70% on S, 29% on Pt", "0.25: down, filled, 76% on S, 22% on Pt", "0.42: down, filled, 43% on S, 32% on Ru, 25% on Pt", "0.60: down, filled, 45% on S, 35% on Ru, 20% on Pt", "0.73: down, filled, 48% on Ru, 37% on S, 15% on Pt", "0.95: down, filled, 43% on S, 40% on Ru, 18% on Pt"], "r²SCAN+rVV10 with spin–orbit coupling": ["0.06 (×2): filled", "0.09 (×2): filled", "0.18 (×2): filled", "0.46 (×2): filled", "0.61 (×2): filled", "0.86 (×2): filled", "1.07 (×2): filled", "1.48 (×2): filled"]}, "charge_correction_eV": 3.21, "nearest_atoms": ["S 0.00 -0.97 2.40", "Ru 0.00 1.11 2.09", "Pt 0.00 -2.27 0.41", "Pt 1.80 0.97 0.22", "Pt -1.79 0.97 0.22", "S 1.52 2.82 1.63", "S -1.53 2.83 1.62", "S 1.66 -1.14 -0.83", "S -1.66 -1.14 -0.83", "S 0.00 1.88 -0.97", "S -1.85 -3.33 1.45", "S 1.85 -3.33 1.45", "Pt 0.00 3.94 0.18", "S -3.58 -0.09 1.38", "S 3.59 -0.09 1.39"], "next_states_found": [{"higher_by_eV": {"HSE06": 0.37}, "net_spin_μB": 4, "structure": "One Pt lies 1.26 Å along the normal and 0.23 Å sideways from a site of Pt, with 3 S at 2.25 (×2) and 2.30 Å and 1 Ru at 2.90 Å. From it, that site's other neighbours are 3 S at 3.30 and 3.55 (×2) Å. One Ru lies 1.63 Å along the normal from a site of Pt, with 3 S at 2.26 and 2.28 (×2) Å and 1 Pt at 2.90 Å."}, {"higher_by_eV": {"HSE06": 0.4}, "net_spin_μB": 0, "structure": "One S lies 0.91 Å outwards and 0.59 Å sideways from a site of S, with 1 Ru at 2.12 Å and 1 Pt at 2.42 Å. From it, that site's other neighbours are 2 Pt at 3.36 Å. One Ru lies 0.47 Å beyond the sheet's outer plane of atoms, in a hollow, with 4 S at 2.12, 2.38 (×2) and 2.99 Å and 3 Pt at 2.58 (×2) and 3.06 Å. The sheet bends by 0.1 Å across the cell."}]}], "lowest_neutral_shapes_of_the_search": [{"method": "r²SCAN+rVV10, roughly, in the small cell", "above_the_lowest_eV": 0.0, "net_spin_μB": 2, "structure": "One S lies 0.91 Å outwards and 0.76 Å sideways from a site of S, with 1 Ru at 2.11 Å and 1 Pt at 2.40 Å. From it, that site's other neighbours are 2 Pt at 3.40 and 3.42 Å. One Ru lies 0.51 Å outwards and 1.31 Å sideways from a site of S, with 3 S at 2.11 and 2.56 (×2) Å and 3 Pt at 2.54 (×2) and 3.32 Å."}, {"method": "r²SCAN+rVV10, roughly, in the small cell", "above_the_lowest_eV": 0.08, "net_spin_μB": 2, "structure": "One Ru lies 1.07 Å beyond the sheet's outer plane of atoms, in line with a site of Pt along the normal, with 3 S at 2.20 and 2.35 (×2) Å and 1 Pt at 2.61 Å. Of the host's atoms, these have drawn apart: Pt–S from 2.39 to 3.10 Å."}, {"method": "r²SCAN+rVV10, roughly, in the small cell", "above_the_lowest_eV": 0.25, "net_spin_μB": 2, "structure": "One Ru lies 1.26 Å beyond the sheet's outer plane of atoms, in line with a site of Pt along the normal, with 3 S at 2.26 (×2) and 2.36 Å and 1 Pt at 2.71 Å."}, {"method": "r²SCAN+rVV10, roughly, in the small cell", "above_the_lowest_eV": 0.8, "net_spin_μB": 2, "structure": "One Ru lies 1.22 Å beyond the sheet's outer plane of atoms, in line with a site of S on the sheet's far side along the normal, with 3 S at 2.29 (×2) and 2.42 Å and 3 Pt at 3.03, 3.27 and 3.29 Å."}], "the_same_neutral_atoms_as_another_defect": {"lower_by_eV": {"HSE06": 0.4, "r²SCAN+rVV10": 0.71}, "method": "HSE06", "net_spin_μB": 2, "structure": "One S lies 2.09 Å outwards from a site of S, with 1 Ru at 2.04 Å. From it, that site's other neighbours are 3 Pt at 3.92 Å. One Ru lies 0.05 Å outwards from a site of S, with 1 S at 2.04 Å and 3 Pt at 2.46 Å."}, "run_times": ["r²SCAN+rVV10 single point in our DFT code (36 atoms): 13 s on 4 vCPUs (AMD EPYC).", "r²SCAN+rVV10 rough relaxations of the search, up to eight in turn, in our DFT code, 23 runs (37 atoms): 93 to 3,502 s each on 4 vCPUs (AMD EPYC 9755).", "relaxations with a learned potential, and not DFT (37 atoms): 5 s on one shared H100.", "r²SCAN+rVV10 single point in our DFT code, 7 runs (75 to 76 atoms): 23 to 159 s each on 16 vCPUs (AMD EPYC, AMD EPYC 9755).", "r²SCAN+rVV10 relaxation in our DFT code, 23 runs (76 atoms): 58 to 423 s each on 16 vCPUs (AMD EPYC 9755, Intel Xeon 6975P-C).", "HSE06 single point in our DFT code (75 atoms): 12 s on one H200.", "HSE06 relaxation in our DFT code, 23 runs (76 atoms): 11 to 38 s each on one H100.", "r²SCAN+rVV10 search for a lower electronic state in our DFT code, 8 runs (76 atoms): 145 to 966 s each on 16 vCPUs (AMD EPYC 9755, Intel Xeon 6975P-C).", "HSE06 search for a lower electronic state in our DFT code, 10 runs (76 atoms): 20 to 127 s each on one H100.", "screened hybrid single point in our DFT code (75 atoms): 20 s on one H200.", "screened hybrid single point with a search for a lower electronic state in our DFT code, 5 runs (76 atoms): 60 to 97 s each on one H100.", "rev-vdW-DF2 single point in our DFT code (75 atoms): 12 s on 16 vCPUs (AMD EPYC).", "rev-vdW-DF2 relaxation with a search for a lower electronic state in our DFT code, 5 runs (76 atoms): 76 to 212 s each on 16 vCPUs (AMD EPYC 9755).", "r²SCAN+rVV10 spin–orbit single point in our DFT code (75 atoms): 12 s on one H200.", "r²SCAN+rVV10 spin–orbit single point with a search for a lower electronic state in our DFT code, 5 runs (76 atoms): 16 to 28 s each on one H100."]}